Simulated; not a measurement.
{"formula": "Mg3Bi2", "space_group": "P-3m1", "property": "dielectric response", "method": {"name": "r²SCAN perturbation theory for the field, and r²SCAN+rVV10 finite displacements for the vibrations, at 0 K", "program": "dft", "known_error": "In our tests against measurements, in r²SCAN, electronic permittivities of main-group and closed-shell compounds were typically 4% too high (65 crystals), and static ones from 20 to 40 were 16% off (20, mostly measured at room temperature)."}, "notes": ["The indices and the reflectance, at normal incidence, hold well below the gap and above the vibrations, and the polarisability is by Clausius and Mossotti's relation. A single permittivity is a mean over directions, and the single index and the reflectance follow from the mean electronic permittivity. The principal indices are listed lowest first, and the birefringence is their spread.", "Tensors have x along a and y in the plane of a and b, and a Born tensor is that of the atom at its site's listed position, with a row for each direction of the field. An element's sites are numbered in the structure's order.", "The listed frequencies are harmonic, at Γ and transverse, with each degenerate set given once. Stability away from Γ wasn't calculated.", "The remaining notes are on the crystal's structure and ground state.", "Without spin–orbit coupling, the gap in r²SCAN+rVV10 of a compound of Pb, Bi or Po can be far wider than the real one, as it is in PbTe and Bi₂Te₃.", "With spin–orbit coupling a gap in r²SCAN+rVV10 is usually too narrow, so it needn't be nearer the real one than the gap without."], "caution": "Some of these results are doubtful; see the notes after them.", "structure": {"cell": {"a": 4.647, "c": 7.373}, "sites": [["Mg", "1a", 0, 0, 0], ["Mg", "2d", "1/3", "2/3", 0.3711], ["Bi", "2d", "1/3", "2/3", 0.7773]], "relaxed_in": "r²SCAN+rVV10", "starting_structure": "a calculated one from the Materials Project"}, "values": {"static_permittivity": 29.5, "electronic_permittivity": 14.9, "ionic_permittivity": 14.7, "refractive_index": 3.86, "principal_refractive_indices": [3.736, 3.736, 4.083], "birefringence": 0.346, "reflectance_below_the_gap": 0.346, "electronic_polarisability_Å3_per_formula_unit": 27.1, "static_permittivity_tensor": [[28.2, 0, 0], [0, 28.2, 0], [0, 0, 32.1]], "electronic_permittivity_tensor": [[14.0, 0, 0], [0, 14.0, 0], [0, 0, 16.7]], "born_charges_e": [{"site": "Mg1", "mean": 3.3, "tensor": [[3.32, 0, 0], [0, 3.32, 0], [0, 0, 3.25]]}, {"site": "Mg2", "mean": 1.77, "tensor": [[1.77, 0, 0], [0, 1.77, 0], [0, 0, 1.76]]}, {"site": "Bi", "mean": -3.42, "tensor": [[-3.43, 0, 0], [0, -3.43, 0], [0, 0, -3.39]]}], "infrared_active_frequencies_cm-1": [125, 136, 202, 242], "permittivity_that_each_adds": [7.63, 5.11, 1.89, 0.02], "other_optical_frequencies_cm-1": [58, 87, 213, 226], "highest_polar_longitudinal_frequency_cm-1": 243}, "ground_state": {"method": "r²SCAN+rVV10", "program": "dft", "energy_above_hull_meV_per_atom": 0, "magnetic_order": "none"}, "notes_on_the_results": {"notes": ["Of the 14.7 that the ions add to the mean permittivity, 7.63 comes from the vibration at 125 cm⁻¹ (kinetic energy 95% Mg), 5.11 from that at 136 cm⁻¹ (87% Mg and 13% Bi) and 1.89 from that at 202 cm⁻¹ (90% Mg and 10% Bi). The polar vibrations' mean frequency, weighted by what each adds and taken over inverse squares, is 134 cm⁻¹.", "The lowest optical vibration's kinetic energy is 96% Bi, and the highest one's 98% Mg.", "Spin–orbit coupling closes the gap in r²SCAN+rVV10, so these values, which leave it out, may be far off.", "With so narrow a gap the electronic permittivity can be far off.", "The structure's symmetry forbids piezoelectricity."]}, "run_times": {"this_property": ["r²SCAN+rVV10 finite-difference Γ-point phonons with their ground state (5 atoms, 320 k-points): 37 s on 16 vCPUs (AMD EPYC).", "r²SCAN DFPT permittivity and Born charges with their ground state (5 atoms, 320 k-points, 2,560-point k-mesh for the field's response in a reduced basis): 3.1 min on 16 vCPUs (AMD EPYC).", "Together these used 60 vCPU-minutes."]}}